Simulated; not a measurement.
{"formula": "Mn(H2PO4)2·2H2O", "space_group": "P2_1/c", "property": "electric field gradients and quadrupole couplings", "method": {"name": "r²SCAN+U+rVV10 (U = 1.7 eV on Mn)", "program": "dft", "known_error": "In our tests on 74 crystals, none a known magnet or with a U, 83 quadrupole couplings lay typically 10% from the measured ones, but small ones can be far off, and in four salts with nearly degenerate d orbitals Fe's Mössbauer splittings were mostly 1.6 to 3 times too large."}, "notes": ["The gradients are for atoms at rest. Vzz is the tensor's principal value of largest size. A coupling is the size of eQVzz/h, for the isotope's tabulated quadrupole moment Q (Stone, IAEA, INDC(NDS)-0833, 2021). A site's number counts its element's sites in the structure's order.", "The gradients are those of the magnetic state, whose order, uneven filling of the orbitals or slight distortion can give a site a gradient or an asymmetry that the structure's symmetry forbids. Where it makes a site's atoms differ, the largest is given. An NQR line leaves out the hyperfine field of that order, which would split it.", "Our tests had no ²H. Where water or a CH₃, NH₃ or NH₄ group turns, a measured coupling is an average, and can be far smaller.", "The remaining notes are on the crystal's structure and ground state.", "In our tests on oxides of divalent Mn or Ni, the gap in r²SCAN with a U was mostly too narrow, by up to 1.8 eV.", "r²SCAN+U+rVV10 can choose the wrong magnetic order, or give one to a crystal that really has none."], "caution": "Some of these results are doubtful; see the notes after them.", "structure": {"cell": {"a": 5.261, "b": 10.183, "c": 8.67, "beta": 124.43}, "sites": [["Mn", "2a", 0, 0, 0], ["H", "4e", 0.1205, 0.2235, 0.5096], ["H", "4e", 0.4485, 0.609, 0.0945], ["H", "4e", 0.3962, 0.0458, 0.7194], ["H", "4e", 0.3849, 0.5772, 0.3223], ["P", "4e", 0.0959, 0.7157, 0.8383], ["O", "4e", 0.0232, 0.169, 0.8571], ["O", "4e", 0.1394, 0.17, 0.614], ["O", "4e", 0.1371, 0.6368, 0.3637], ["O", "4e", 0.4076, 0.6424, 0.9741], ["O", "4e", 0.4917, 0.0363, 0.2198]], "relaxed_in": "r²SCAN+U+rVV10 (U = 1.7 eV on Mn)", "starting_structure": "a measured one from the Crystallography Open Database"}, "values": {"sites": {"Mn": {"Vzz_1e21_V_per_m2": 0.83, "asymmetry": 0.64, "Vzz_axis": "at 69° to its shortest bond (to O)", "isotope": "55Mn", "quadrupole_coupling_size_MHz": 6.65, "highest_NQR_line_MHz": 1.87}, "H1": {"Vzz_1e21_V_per_m2": 2.4, "asymmetry": 0.11, "isotope": "2H", "quadrupole_coupling_size_MHz": 0.166, "highest_NQR_line_MHz": 0.129}, "H2": {"Vzz_1e21_V_per_m2": 2.77, "asymmetry": 0.1, "isotope": "2H", "quadrupole_coupling_size_MHz": 0.192, "highest_NQR_line_MHz": 0.149}, "H3": {"Vzz_1e21_V_per_m2": 3.21, "asymmetry": 0.1, "isotope": "2H", "quadrupole_coupling_size_MHz": 0.222, "highest_NQR_line_MHz": 0.172}, "H4": {"Vzz_1e21_V_per_m2": 2.78, "asymmetry": 0.12, "isotope": "2H", "quadrupole_coupling_size_MHz": 0.192, "highest_NQR_line_MHz": 0.15}, "P": {"Vzz_1e21_V_per_m2": 3.42, "asymmetry": 0.85}, "O1": {"Vzz_1e21_V_per_m2": 8.85, "asymmetry": 0.27, "isotope": "17O", "quadrupole_coupling_size_MHz": 5.48, "highest_NQR_line_MHz": 1.62}, "O2": {"Vzz_1e21_V_per_m2": 10.8, "asymmetry": 0.96, "isotope": "17O", "quadrupole_coupling_size_MHz": 6.69, "highest_NQR_line_MHz": 1.78}, "O3": {"Vzz_1e21_V_per_m2": 8.51, "asymmetry": 0.48, "isotope": "17O", "quadrupole_coupling_size_MHz": 5.27, "highest_NQR_line_MHz": 1.52}, "O4": {"Vzz_1e21_V_per_m2": 12.2, "asymmetry": 0.74, "isotope": "17O", "quadrupole_coupling_size_MHz": 7.58, "highest_NQR_line_MHz": 2.09}, "O5": {"Vzz_1e21_V_per_m2": -10.5, "asymmetry": 0.86, "isotope": "17O", "quadrupole_coupling_size_MHz": 6.49, "highest_NQR_line_MHz": 1.76}}}, "ground_state": {"method": "r²SCAN+U+rVV10", "program": "dft", "energy_above_hull_meV_per_atom": 0, "magnetic_order": "antiferromagnetic"}, "notes_on_the_results": {"notes": ["By Löwdin's projections, Mn's d orbitals hold 5.19 electrons, and dxy + dx²−y² − (dxz + dyz)/2 − dz² is 0.00, with z along the axis of Vzz. These counts move charge from anions to cations, so they compare only between sites with like neighbours, and to about 0.03 electron. A positive imbalance makes Vzz more positive, but uneven p orbitals, which aren't counted, often outweigh it.", "Where the asymmetry is near 1, Vzz's sign and axis say little."]}, "run_times": {"this_property": ["r²SCAN+U+rVV10 single point with electric field gradients (42 atoms, 108 k-points, spin-polarised): 53 s on 16 vCPUs (AMD EPYC).", "r²SCAN+U+rVV10 single point (42 atoms, 108 k-points, spin-polarised): 1.8 min on 16 vCPUs (AMD EPYC).", "Together these used 43 vCPU-minutes."]}}